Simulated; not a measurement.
{"formula": "Li3Mn3RhS8", "space_group": "R-3m", "property": "magnetic ground state among collinear orders", "method": {"name": "r²SCAN", "program": "dft", "known_error": "On metals of V to Ni other than oxides and halides in our tests, it told rightly whether a magnet has a net moment or is an antiferromagnet in 82 of 96, made strong magnets' net moments 14% too large on average, and gave moments to 13 of 22 that have no magnetic order. Its competing phases and elements may have used any of our builds. Put on one zero, their energies agreed within 0.13 meV per atom in nine of ten, but about one magnetic run in fifty ended in another state."}, "notes": ["The moments are spins alone, and a site's is that within a sphere whose radius is about 0.4 of its atom's shortest bond.", "A label such as S2 counts that element's sites, in the structure's order.", "The polarisation is averaged over about 0.1 eV.", "Moments that are too large can reverse the polarisation's sign, as they do in iron.", "In our tests r²SCAN made most magnetic metals' net moments too large, a few by over half. A weak moment can be several times too large, and even a large one may not be real.", "Without a U, r²SCAN can turn an insulating sulfide or selenide with moments into a metal, as r²SCAN did GaV₄S₈ in our tests, though most such metals had no gap in HSE06 either."], "caution": "Some of these results are doubtful; see the notes after them.", "structure": {"cell": {"a": 6.965, "c": 18.071}, "sites": [["Li", "9d", 0.5, 0, 0.5], ["Mn", "9e", 0.5, 0, 0], ["Rh", "3a", 0, 0, 0], ["S", "6c", 0, 0, 0.2585], ["S", "18h", 0.1643, 0.8357, 0.0732]], "relaxed_in": "r²SCAN", "starting_structure": "a calculated one, made by putting other elements into a structure from the Materials Project or the Crystallography Open Database and relaxing it with the learned potential PET-OMat"}, "values": {"magnetic_order": "ferrimagnetic", "kind_of_order_is_decided_in_this_method": false, "net_moment_μB_per_formula_unit": 3.48, "magnetisation_T": 0.16, "site_moments_μB": {"Mn": [3.5, -3.54], "S2": [-0.02, -0.06]}, "spin_polarisation_at_fermi_level_percent": 38, "list_of_orders": [{"order": "parallel spins", "energy_meV_per_magnetic_atom": 0}, {"order": "the ground state's order (spins opposed in 2/3 of the Mn–Mn pairs at 3.48 Å, 2/3 at 6.03 Å and 2/3 at 6.36 Å)", "energy_meV_per_magnetic_atom": 3.3}, {"order": "spins opposed in none of the Mn–Mn pairs at 3.48 Å, none at 6.03 Å and half at 6.36 Å", "energy_meV_per_magnetic_atom": 15.5}, {"order": "spins opposed in 2/3 of the Mn–Mn pairs at 3.48 Å, 2/3 at 6.03 Å and 1/3 at 6.36 Å", "energy_meV_per_magnetic_atom": 17.6}]}, "ground_state": {"method": "r²SCAN", "program": "dft", "energy_above_hull_meV_per_atom": 33}, "notes_on_the_results": {"notes": ["By their coarse meshes of k-points, the list's energies can be several meV off.", "The magnetic order is undecided, since most of the net moment is that of Mn spins, alone or in chains or layers, on which the other spins' couplings largely cancel, and no order was obtained that differs only in that these alternate. The values are for the one that ends lowest. Spins are opposed in 2/3 of the Mn–Mn pairs at 3.48 Å.", "This is the lowest state found from eight collinear starts. The list's distances and energies, per Mn, are from rougher runs with fewer k-points, on the structure relaxed from parallel spins. With the two compared states relaxed and with the full k-points, this state lies 5.9 meV per Mn below parallel spins. The list leaves out further states, from +27 up.", "In its magnetic order, a distortion strains the crystal by up to 0.8% and shifts atoms by up to 0.05 Å, which is averaged out in the structure that is given. Before that averaging, 2/3 of Mn has 6 S (2 at 2.38, 2 at 2.42 and 2 at 2.45 Å) and 1/3 has 6 S (2 at 2.37 and 4 at 2.46 Å)."]}}